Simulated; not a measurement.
{"formula": "Ni2MnSn", "space_group": "Fm-3m", "property": "relaxed structure and ground state", "method": {"name": "r²SCAN", "program": "ABINIT 10.8.3", "in_general": "The crystal is relaxed with density functional theory in ABINIT, a plane-wave PAW code, using r²SCAN, a meta-GGA functional, with spin. DFT starts from a learned potential's guess (PET-MAD or PET-OMat) where that lies near the starting structure, and from the starting structure too where the guess goes far. A few collinear magnetic orders are tried wherever a moment survives, and the relaxation keeps the starting symmetry unless such an order lowers it. All this is at 0 K, for perfectly ordered crystals, without zero-point energy, spin–orbit coupling, a Hubbard U or long-range dispersion forces. ABINIT's PAW files are the JTH set, which was made with PBE.", "caveats": ["Grey tin, the reference for Sn, really lies about 0.02 eV per atom below white tin, the metal (Mehl et al., arXiv:2010.07168), and r²SCAN makes that 0.13. So a metal's formation energy can be about 0.1 eV too high for each Sn atom, as our fit to measured intermetallics also finds, with a wide scatter. That changes its energy above competing phases only as far as elemental Sn is one of those competing phases.", "In our tests r²SCAN made most magnetic metals' net moments too large, a few by over half. A weak moment can be several times too large, and even a large one may not be real."]}, "notes": ["Grey tin, the reference for Sn, really lies about 0.02 eV per atom below white tin, the metal (Mehl et al., arXiv:2010.07168), and r²SCAN makes that 0.13. So a metal's formation energy can be about 0.1 eV too high for each Sn atom, as our fit to measured intermetallics also finds, with a wide scatter. That changes its energy above competing phases only as far as elemental Sn is one of those competing phases.", "In our tests r²SCAN made most magnetic metals' net moments too large, a few by over half. A weak moment can be several times too large, and even a large one may not be real."], "values": {"volume_Å3_per_atom": 13.68, "density_g_per_cm3": 8.83, "formation_energy_eV_per_atom": -0.239, "band_gap_eV": 0.0, "magnetic_order": "ferromagnetic", "net_spin_moment_μB_per_formula_unit": 4.4, "largest_atomic_spin_moment_μB": 3.84}, "structure": {"cell": {"a": 6.027}, "sites": [["Ni", "8c", 0.25, 0.25, 0.25], ["Mn", "4a", 0, 0, 0], ["Sn", "4b", 0.5, 0.5, 0.5]], "relaxed_in": "r²SCAN", "starting_structure": "a measured one from the Crystallography Open Database", "before_relaxation": {"space_group": "Fm-3m", "cell": {"a": 6.06}, "sites": [["Ni", "8c", 0.25, 0.25, 0.25], ["Mn", "4a", 0, 0, 0], ["Sn", "4b", 0.5, 0.5, 0.5]]}}, "measured": ["Measured at an unlisted temperature: a = 6.060 Å (Physica Status Solidi, Sectio A: Applied Research 76, K117, 1983; COD 1537755). The relaxed volume is 1.6% smaller."], "notes_on_the_results": {"notes": ["Relaxed Ni₂MnSn: space group Fm-3m, 4 atoms in the primitive cell, 13.68 Å³ per atom, 8.83 g/cm³", "Neighbours: Ni has 4 Mn at 2.61 Å, 4 Sn at 2.61 Å and 6 Ni at 3.01 Å. Mn has 8 Ni at 2.61 Å and 6 Sn at 3.01 Å. Sn has 8 Ni at 2.61 Å and 6 Mn at 3.01 Å.", "Formation energy: −0.239 eV per atom, from ferromagnetic fcc Ni (space group Fm-3m), antiferromagnetic δ-Mn (space group Im-3m, lower in r²SCAN than its usual form) and grey Sn (space group Fd-3m).", "Magnetism: ferromagnetic, with a net moment of 4.40 μB per formula unit (μ₀M = 0.938 T). The moments within atomic spheres, whose radii are about 0.4 of each atom's shortest bond and so grow with it, are Ni 0.28, Mn 3.84 μB.", "This is the lowest state found from six collinear starts. On the structure relaxed from parallel spins, rougher runs with fewer k-points give the states these energies in meV per Mn, by the share of Mn–Mn pairs that are opposed: parallel, 0; 1/4 at 4.27 Å and half at 6.04 Å, +35; half at 4.27 Å and all at 6.04 Å, +71; 2/3 at 4.27 Å and 1/3 at 6.04 Å, +74. With each relaxed and with the full k-points, the best other state of short period lies 80 meV per Mn higher. An order that turns over less often, as with two layers up and two down, or unevenly, as with one spin in four, lies closer to parallel spins, at +35 meV per Mn with the full k-points, but isn't counted as the best other state. At least one more order whose period is longer than the shortest in its direction lies closer too, and isn't counted either. The list leaves out further states, from +114 up.", "Band gap (r²SCAN): none, so it is a metal. The density of states at the Fermi level, averaged over about 0.1 eV, is 0.50 per eV per atom. Its spin polarisation is 21%, in favour of the minority spin."]}, "run_times": {"this_calculation": ["ABINIT, r²SCAN single point, 10 runs (spin-polarised): from 1.8 min (4 atoms, 5×5×5 k-mesh, light settings) to 2.0 h (16 atoms, 128 k-points, light settings) on 16 vCPUs, summing to 5.4 h.", "The learned potential PET-OMat, finite-difference Hessian to precondition DFT's relaxation, 6 runs: from 9 s to 11 s (both of those: 4 atoms) on 4 vCPUs (AMD EPYC), summing to 58 s.", "ABINIT, r²SCAN relaxation, 6 runs (spin-polarised): from 13 min (4 atoms, 7×7×7 k-mesh, 6 steps) to 3.5 h (8 atoms, 500 k-points, 2 steps) on 16 vCPUs, summing to 11 h.", "ABINIT, r²SCAN single point with band energies, 2 runs (4 atoms, 2,000 k-points, bands at 83 k-points, spin-polarised): 8.7 to 12 min each on 16 vCPUs (AMD EPYC).", "Together these used 263 vCPU-hours."]}}